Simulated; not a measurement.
{"formula": "Sn3(PO4)2", "space_group": "C2/c", "property": "Mössbauer parameters", "of": {"nucleus": "119Sn"}, "method": {"name": "r²SCAN", "program": "dft", "known_error": "In our tests its isomer shifts missed 27 measured ones by 0.12 mm/s on average, and its splittings were typically a quarter off, and too large for tin(II)."}, "notes": ["The parameters are for atoms at rest. Velocities are for the γ ray of 23.87 keV. The splitting has the sign of eQVzz, for the excited level's tabulated quadrupole moment Q of −132 mb (Stone, IAEA, INDC(NDS)-0833, 2021). A site's number counts its element's sites in the structure's order.", "The isomer shift is against CaSnO₃ or SnO₂, from the density at the nucleus by a straight line that is fitted to the measured shifts of 27 sites. How well it ranks similar crystals hasn't been tested.", "Spin–orbit coupling is left out, which can move the gradients at and beside Sn. In our tests it moved some heavy elements' by next to nothing, and Bi's in Bi₂Se₃ by over half.", "Where the asymmetry is near 1, the signs and Vzz's axis say little.", "The remaining notes are on the crystal's structure and ground state.", "The gap in r²SCAN is typically 20 to 30% too narrow, by our tests."], "values": {"sites": {"Sn1": {"isomer_shift_mm_per_s": 3.84, "quadrupole_splitting_mm_per_s": -1.96, "Vzz_1e21_V_per_m2": 20.9, "asymmetry": 0.91, "Vzz_axis": "at 85° to its shortest bond (to O)"}, "Sn2": {"isomer_shift_mm_per_s": 3.5, "quadrupole_splitting_mm_per_s": 2.0, "Vzz_1e21_V_per_m2": -23.9, "asymmetry": 0.21, "Vzz_axis": "at 53° to its shortest bond (to O)"}}, "mean_isomer_shift_mm_per_s": 3.61}, "structure": {"cell": {"a": 11.91, "b": 8.5, "c": 9.296, "beta": 118.34}, "sites": [["Sn", "4e", 0, 0.0871, 0.25], ["Sn", "8f", 0.1454, 0.4579, 0.9504], ["P", "8f", 0.2351, 0.2062, 0.6901], ["O", "8f", 0.1188, 0.2738, 0.244], ["O", "8f", 0.1593, 0.3559, 0.6152], ["O", "8f", 0.192, 0.0735, 0.5586], ["O", "8f", 0.2113, 0.1573, 0.833]], "relaxed_in": "r²SCAN", "starting_structure": "a guess, made by putting other elements into another crystal's structure, and relaxing or resizing it with learned potentials"}, "ground_state": {"method": "r²SCAN", "program": "dft", "energy_above_hull_meV_per_atom": 23, "magnetic_order": "none"}, "notes_on_the_results": {"notes": ["By Löwdin's projections, Sn1's valence shell holds 1.84 s and 1.10 p electrons, of which the p orbital along the axis of Vzz holds 0.28 electrons, and the two across it 0.41 each on average; Sn2's valence shell holds 1.76 s and 1.25 p electrons, of which the p orbital along the axis of Vzz holds 0.60 electrons, and the two across it 0.33 each on average. These counts move charge from anions to cations, so they compare only between sites with like neighbours, and to about 0.03 electron. In our tests such counts followed large changes of a gradient, but not always those of about 10%. In a few test crystals an s electron was worth about +3.6 mm/s of shift, and a p electron −0.4.", "The remaining notes are on the crystal's structure and ground state.", "The crystal lies 23 meV per atom above another structure of this formula, a measured one (COD 2106762) in space group P2_1/c."]}, "run_times": {"this_property": ["r²SCAN single point with electric field gradients (26 atoms, 100 k-points): 11 s on 16 vCPUs (AMD EPYC).", "r²SCAN single point (26 atoms, 100 k-points): 17 s on 16 vCPUs (AMD EPYC).", "Together these used 7.5 vCPU-minutes."]}}